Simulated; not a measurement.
{"formula": "SnIrO4", "space_group": "Cmmm", "property": "altermagnetism and spin splitting", "method": {"name": "r²SCAN", "program": "dft", "known_error": "Its classing of a given order agreed with a second analysis for all 137 antiferromagnets in our tests, so it is as sure as the calculated order and structure."}, "notes": ["These values belong to the calculated collinear order, which may well not be the real one, and another order would have others.", "The values leave out spin–orbit coupling.", "The remaining notes are on the crystal's structure and ground state.", "Without a U, r²SCAN can turn an insulating oxide or halide with moments into a metal.", "The magnetic orders were compared without spin–orbit coupling, which is strong on Ir, and can change which is lowest.", "r²SCAN can give a metal moments that are too large, or that the real one lacks, and can choose the wrong order."], "values": {"is_altermagnet": false, "largest_spin_moment_within_a_sphere_μB": 0.42}, "structure": {"cell": {"a": 6.562, "b": 6.565, "c": 3.196}, "sites": [["Sn", "2a", 0, 0, 0], ["Ir", "2c", 0.5, 0, 0.5], ["O", "4h", 0.1966, 0, 0.5], ["O", "4i", 0, 0.3161, 0]], "relaxed_in": "r²SCAN", "starting_structure": "a calculated one from the Open Quantum Materials Database"}, "ground_state": {"method": "r²SCAN", "program": "dft", "energy_above_hull_meV_per_atom": 94, "magnetic_order": "antiferromagnetic"}, "notes_on_the_results": {"notes": ["In the calculated order, spins are parallel out to 3.20 Å, and opposed in half of the Ir–Ir pairs at 4.64 Å and in half at 5.64 Å. The real crystal's pattern can be another.", "It isn't an altermagnet, since a translation takes one spin's atoms to the other's, which makes the two spins' bands the same at every k-point. None of the orders that were searched is one.", "The remaining notes are on the crystal's structure and ground state.", "The crystal's relaxation began in space group P2/m with 6 atoms in the primitive cell, and ended within 0.03 Å of the higher symmetry of space group Cmmm.", "Spin–orbit coupling takes the ground state's density of states at the Fermi level from 0.14 to 0.25 per eV per atom."]}}